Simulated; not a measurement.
{"formula": "Ho2SiO4Se", "space_group": "Pbcm", "property": "band gap", "method": {"name": "HSE06, without phonons or spin–orbit coupling", "program": "our DFT code", "known_error": "In our tests on six semiconductors with 4f electrons in the core, HSE06's gap was narrower than the measured one, mostly an edge of absorption, by 0.35 eV on average and by up to 0.6."}, "notes": ["Real 4f levels can lie within the gap, and absorb light below it.", "The remaining notes are on the crystal's structure and ground state.", "Ho is calculated as trivalent, with its 4f electrons held in the core, so their moment and levels are left out. Its PAW file is pslibrary's, regenerated with an added f projector that was set by agreement with VASP."], "structure": {"cell": {"a": 5.971, "b": 6.891, "c": 10.724}, "sites": [["Ho", "4c", 0.1079, 0.25, 0], ["Ho", "4d", 0.3684, 0.5283, 0.25], ["Si", "4c", 0.6125, 0.25, 0], ["O", "8e", 0.2236, 0.5682, 0.0319], ["O", "8e", 0.4451, 0.2407, 0.6208], ["Se", "4d", 0.0756, 0.8731, 0.25]], "relaxed_in": "r²SCAN", "starting_structure": "a calculated one from the Materials Project"}, "values": {"band_gap_eV": 3.72, "gap_type": "direct", "valence_top_at": "Γ", "conduction_bottom_at": "Γ", "least_direct_gap_eV": 3.72}, "ground_state": {"method": "r²SCAN", "program": "our DFT code", "energy_above_hull_meV_per_atom": 0, "band_gap_eV": 3.2, "magnetic_order_without_4f_moments": "none"}, "run_times": {"this_property": ["Our DFT code, HSE06 single point with band energies (32 atoms, 18 k-points, bands at 7 k-points): 7.4 min on 16 vCPUs (AMD EPYC)."]}}